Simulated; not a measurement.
{"series": "Exchange of hydroxide, oxide or water for H₃PO₄, to give M(IV) with 2 × phosphate, at a net charge of +2", "what_changes": "the element M", "about": "These values are gathered from the members' own records, and the series may have further members that aren't given here. A pair of members is compared in the methods that have both. The methods disagree on it if two put it in opposite orders, each by more than any stated margin, and it's otherwise too close to tell if one is within that margin. Signs are counted likewise. A percentage is null where the mean size is within the margin. Agreement between methods doesn't show that they're right.", "quantities": [{"quantity": "log₁₀ K of exchange, with 12 outer waters", "methods_and_checks": ["Single points in def2-TZVPD and SMD water, with any CCSD(T) in a local approximation (DLPNO) and near its basis limit, on B3LYP-D4's structures and vibrations of the lowest forms that a learned potential proposed, at 25 °C. Any CCSD(T) has ωB97M-V's outer waters. All methods share their arrangements, which scatter by about 6 kJ/mol a solute, so small differences between members may be chance. We found too few measured constants of this sort to check it. As a rough guide, this is the check of our binding constants. Against 553 binding constants that were measured, or follow from measured constants, ωB97M-V's values with 12 outer waters were 2.5 powers of ten off on average (50% of their mean size), with a mean error of +1.8."], "members": [{"member": "Ti", "note": "[TiO(H₃PO₄)(H₂O)₄]²⁺ + H₃PO₄ ⇌ [Ti(H₂PO₄)(H₃PO₄)(OH)(H₂O)₃]²⁺ + H₂O.", "ωB97M-V": 1.1, "PBE0-D3(BJ)": 1.6, "r²SCAN-D4": 1.5}, {"member": "Zr", "note": "[Zr(H₂PO₄)(OH)(H₂O)₆]²⁺ + H₃PO₄ ⇌ [Zr(H₂PO₄)₂(H₂O)₆]²⁺ + H₂O.", "ωB97M-V": 3.3, "PBE0-D3(BJ)": 2.1, "r²SCAN-D4": 0.6}, {"member": "Hf", "note": "[Hf(HPO₄)(H₂O)₆]²⁺ + H₃PO₄ ⇌ [Hf(H₂PO₄)₂(H₂O)₆]²⁺.", "ωB97M-V": 1.3, "PBE0-D3(BJ)": -0.8, "r²SCAN-D4": -1.1}], "agreement": {"margin": 0.5, "all methods": {"on_each_member's_sign": {"agree": 2, "disagree": 1}, "on_each_pair's_order": {"agree": 1, "disagree": 1, "too_close_to_tell": 1}}, "PBE0-D3(BJ) against ωB97M-V": {"on_each_member's_sign": {"agree": 2, "disagree": 1}, "on_each_pair's_order": {"agree": 1, "disagree": 0, "too_close_to_tell": 2}, "mean_difference": -0.933, "mean_absolute_difference_as_percent_of_the_mean_size": 66.7, "mean_absolute_difference_in_changes_between_members_as_percent_of_their_mean_size": 118.2}, "r²SCAN-D4 against ωB97M-V": {"on_each_member's_sign": {"agree": 2, "disagree": 1}, "on_each_pair's_order": {"agree": 1, "disagree": 1, "too_close_to_tell": 1}, "mean_difference": -1.57, "mean_absolute_difference_as_percent_of_the_mean_size": 96.5, "mean_absolute_difference_in_changes_between_members_as_percent_of_their_mean_size": 140.9}}}, {"quantity": "log₁₀ K of exchange, with no outer waters", "methods_and_checks": ["Single points in def2-TZVPD and SMD water, with any CCSD(T) in a local approximation (DLPNO) and near its basis limit, on B3LYP-D4's structures and vibrations of the lowest forms that a learned potential proposed, at 25 °C. Each species' form was chosen by ωB97M-V, allowing for outer waters, and so needn't be its lowest without them, or in another method. We found too few measured constants of this sort to check it. As a rough guide, this is the check of our binding constants. Against 553 binding constants that were measured, or follow from measured constants, ωB97M-V's values with no outer waters were 9.3 powers of ten off on average (185% of their mean size), with a mean error of +9.3."], "members": [{"member": "Ti", "note": "[TiO(H₃PO₄)(H₂O)₄]²⁺ + H₃PO₄ ⇌ [Ti(H₂PO₄)(H₃PO₄)(OH)(H₂O)₃]²⁺ + H₂O.", "ωB97M-V": 4.1, "PBE0-D3(BJ)": 5.5, "r²SCAN-D4": 6.4, "LC-ωPBE-D3(BJ)": 3.9}, {"member": "Zr", "note": "[Zr(H₂PO₄)(OH)(H₂O)₆]²⁺ + H₃PO₄ ⇌ [Zr(H₂PO₄)₂(H₂O)₆]²⁺ + H₂O.", "ωB97M-V": 7.9, "PBE0-D3(BJ)": 9.0, "r²SCAN-D4": 8.0, "LC-ωPBE-D3(BJ)": 9.4}, {"member": "Hf", "note": "[Hf(HPO₄)(H₂O)₆]²⁺ + H₃PO₄ ⇌ [Hf(H₂PO₄)₂(H₂O)₆]²⁺.", "ωB97M-V": 6.8, "PBE0-D3(BJ)": 7.5, "r²SCAN-D4": 7.1, "LC-ωPBE-D3(BJ)": 7.3}], "agreement": {"margin": 0.5, "all methods": {"on_each_member's_sign": {"agree": 3, "disagree": 0}, "on_each_pair's_order": {"agree": 3, "disagree": 0}}, "PBE0-D3(BJ) against ωB97M-V": {"on_each_member's_sign": {"agree": 3, "disagree": 0}, "on_each_pair's_order": {"agree": 3, "disagree": 0}, "mean_difference": 1.07, "mean_absolute_difference_as_percent_of_the_mean_size": 17.0, "mean_absolute_difference_in_changes_between_members_as_percent_of_their_mean_size": 18.4}, "r²SCAN-D4 against ωB97M-V": {"on_each_member's_sign": {"agree": 3, "disagree": 0}, "on_each_pair's_order": {"agree": 3, "disagree": 0}, "mean_difference": 0.9, "mean_absolute_difference_as_percent_of_the_mean_size": 14.4, "mean_absolute_difference_in_changes_between_members_as_percent_of_their_mean_size": 57.9}, "LC-ωPBE-D3(BJ) against ωB97M-V": {"on_each_member's_sign": {"agree": 3, "disagree": 0}, "on_each_pair's_order": {"agree": 3, "disagree": 0}, "mean_difference": 0.6, "mean_absolute_difference_as_percent_of_the_mean_size": 11.7, "mean_absolute_difference_in_changes_between_members_as_percent_of_their_mean_size": 44.7}}}, {"quantity": "the product's shortest bond from the centre to that ligand, in Å", "methods_and_checks": ["B3LYP-D4 in C-PCM water, with no outer waters. Each species' form was chosen by ωB97M-V, allowing for outer waters, and so needn't be its lowest without them, or in another method."], "members": [{"member": "Ti", "note": "In [Ti(H₂PO₄)(H₃PO₄)(OH)(H₂O)₃]²⁺.", "B3LYP-D4": 1.878}, {"member": "Zr", "note": "In [Zr(H₂PO₄)₂(H₂O)₆]²⁺.", "B3LYP-D4": 2.054}, {"member": "Hf", "note": "In [Hf(H₂PO₄)₂(H₂O)₆]²⁺.", "B3LYP-D4": 2.063}]}]}